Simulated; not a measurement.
{"formula": "SrScPt2In", "space_group": "I-4m2", "property": "relaxed structure and formation energy", "method": {"name": "r²SCAN", "program": "our DFT code", "known_error": "On alloys and other crystals with few anions or none in our tests, it missed measured formation enthalpies by 0.05 eV per atom and volumes by 1.5% on average. Its competing phases and elements may have used any of our builds. Put on one zero, their energies agreed within 0.13 meV per atom in nine of ten, but about one magnetic run in fifty ended in another state."}, "notes": ["A learned potential took the relaxation's first steps, and DFT finished it. No distortion of lower symmetry was looked for, except any that an order of spins or orbitals brings, so the crystal may be unstable against one.", "The values with spin–orbit coupling rest on a further run, with no atom moved. All the others leave it out. In our tests on six compounds, our DFT code and VASP differed by 0.01 eV per atom on average in the coupling's effect on the formation energy.", "The hull is built from a list of measured and predicted phases of these elements, in the same method. Most of those were relaxed by a learned potential and then loosely by DFT, which in a few left the potential's cell as it was.", "In our tests the cohesive energies of 22 transition metals missed by 0.4 eV per atom on average, and a compound carries its elements' errors in proportion.", "The states at the Fermi level are averaged over about 0.1 eV.", "Our list of phases has no other structure of this formula, so none was compared."], "values": {"formation_energy_eV_per_atom": -0.998, "energy_above_hull_meV_per_atom": 59, "cohesive_energy_eV_per_atom": 4.91, "band_gap_eV": 0.0, "states_at_fermi_level_per_eV_per_atom": 0.57, "unenhanced_sommerfeld_coefficient_mJ_per_K2_per_mol_of_atoms": 1.33, "density_g_per_cm3": 9.26, "volume_Å3_per_atom": 22.86, "magnetic_order": "none", "formation_energy_with_spin_orbit_eV_per_atom": -0.979, "band_gap_with_spin_orbit_eV": 0.0, "states_at_fermi_level_with_spin_orbit_per_eV_per_atom": 0.54, "dimensions_of_bonding": 3, "is_polar": false, "nearest_neighbours_Å": {"Pt–Pt": 2.65, "Pt–In": 2.75, "Sc–Pt": 2.75, "Sr–Pt": 3.35}, "neighbours": {"Sr": "8 Pt at 3.35 Å, 4 Sc at 3.71 Å and 4 In at 3.71 Å", "Sc": "4 Pt at 2.75 Å, 4 In at 3.08 Å and 4 Sr at 3.71 Å [distorted cuboctahedron]", "Pt": "1 Pt at 2.65 Å, 2 Sc at 2.75 Å, 2 In at 2.75 Å and 4 Sr at 3.35 Å", "In": "4 Pt at 2.75 Å, 4 Sc at 3.08 Å and 4 Sr at 3.71 Å [distorted cuboctahedron]"}, "lowest_mixture_of_other_formulas": [{"formula": "SrPtIn", "space_group": "Pnma", "share_of_atoms": 0.6, "formation_energy_eV_per_atom": -0.882, "structure_is_from": "the Materials Project"}, {"formula": "ScPt", "space_group": "Cmcm", "share_of_atoms": 0.4, "formation_energy_eV_per_atom": -1.32, "structure_is_from": "OQMD"}], "energy_above_that_mixture_meV_per_atom": 59}, "structure": {"cell": {"a": 4.358, "c": 12.034}, "sites": [["Sr", "2a", 0, 0, 0], ["Sc", "2c", 0, 0.5, 0.25], ["Pt", "4e", 0, 0, 0.39], ["In", "2d", 0, 0.5, 0.75]], "relaxed_in": "r²SCAN", "before_relaxation": {"source": "a calculated one from the Alexandria database", "space_group": "I-4m2", "cell": {"a": 4.376, "c": 12.15}, "sites": [["Sr", "2a", 0, 0, 0], ["Sc", "2c", 0, 0.5, 0.25], ["Pt", "4e", 0, 0, 0.39], ["In", "2d", 0, 0.5, 0.75]]}}, "notes_on_the_results": {"notes": ["The formation energy is relative to fcc Sr (ferromagnetic in r²SCAN, unlike the real metal; the moments lower that metal by about 8 meV per Sr atom), hcp Sc (ferromagnetic in r²SCAN, unlike the real metal; the moments lower that metal by about 40 meV per Sc atom), fcc Pt and tetragonal In.", "The ScPt in the mixture lies 15 meV per atom below a measured form, which is in space group Pm-3m (COD 1523662).", "No lower state came from starting with parallel or opposed spins."]}, "run_times": {"relaxation_and_ground_state": ["The learned potential PET-MAD, first guess at the structure, which DFT may not use (5 atoms): 11 s on 4 vCPUs (Intel Xeon).", "Our DFT code, r²SCAN single point, 9 runs: from 10 s (5 atoms, 288 k-points, light settings) to 39 s (5 atoms, 800 k-points) on 4 vCPUs (Intel Xeon), summing to 3.2 min.", "Our DFT code, r²SCAN single point (10 atoms, 144 k-points, spin-polarised, light settings): 32 s on 16 vCPUs (Intel Xeon).", "Our DFT code, r²SCAN relaxation (5 atoms, 400 k-points, 4 steps): 38 s on 4 vCPUs (Intel Xeon).", "Our DFT code, r²SCAN single point with band energies (5 atoms, 400 k-points, bands at 184 k-points): 62 s on 4 vCPUs (Intel Xeon).", "Our DFT code, r²SCAN single point with density of states (5 atoms, 147 k-points, 1,176-point k-mesh for the density of states): 22 s on 4 vCPUs (Intel Xeon).", "Our DFT code, r²SCAN+SOC single point with density of states (5 atoms, 147 k-points, 1,176-point k-mesh for the density of states): 26 s on 16 vCPUs (Intel Xeon).", "Together these used 37 vCPU-minutes."]}}